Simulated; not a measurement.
{"series": "Loss of Me from MoMeZ5 as a radical, in the gas", "what_changes": "the ligand Z, which stays", "about": "These values are gathered from the members' own records, and the series may have further members that aren't given here. A pair of members is compared in the methods that have both. The methods disagree on it if two put it in opposite orders, each by more than any stated margin, and it's otherwise too close to tell if one is within that margin. Signs are counted likewise. A percentage is null where the mean size is within the margin. Agreement between methods doesn't show that they're right.", "quantities": [{"quantity": "the reaction's enthalpy at 298 K, in kJ/mol", "methods_and_checks": ["Single points, in Gaussian bases, on PBE0-D3(BJ) structures, with shared vibrational and spin–orbit terms. CCSD(T) is in a triple-zeta basis, with MP2's correction to quadruple zeta. A member may never have been made. The check that follows covers only the members that are marked as within it. On 30 measured transition metals' bond enthalpies (nearly all to F, Cl or methyl, and none of them to Zr or Hf), ωB97M-V is off by a mean of 18 kJ/mol (4.8%), and passes the marks that were set beforehand."], "members": [{"member": "MoMe6 (Z = Me)", "note": "It's within the check.", "ωB97M-V": 98.3, "PBE0-D3(BJ)": 92.6, "r²SCAN-D4": 89.8, "ωB97M(2)": 118.9, "CCSD(T)": 113.7}, {"member": "MoMeF5 (Z = F)", "note": "It's within the check.", "ωB97M-V": 101.5, "PBE0-D3(BJ)": 106.5, "r²SCAN-D4": 125.5, "ωB97M(2)": 112.2, "CCSD(T)": 112.4}, {"member": "MoMeCl5 (Z = Cl)", "note": "It's within the check.", "ωB97M-V": 36.9, "PBE0-D3(BJ)": 44.1, "r²SCAN-D4": 48.5, "ωB97M(2)": 62.6, "CCSD(T)": 61.1}], "agreement": {"margin": 4.0, "all methods": {"on_each_member's_sign": {"agree": 3, "disagree": 0}, "on_each_pair's_order": {"agree": 2, "disagree": 1}}, "PBE0-D3(BJ) against ωB97M-V": {"on_each_member's_sign": {"agree": 3, "disagree": 0}, "on_each_pair's_order": {"agree": 2, "disagree": 0, "too_close_to_tell": 1}, "mean_difference": 2.17, "mean_absolute_difference_as_percent_of_the_mean_size": 7.6, "mean_absolute_difference_in_changes_between_members_as_percent_of_their_mean_size": 20.0}, "r²SCAN-D4 against ωB97M-V": {"on_each_member's_sign": {"agree": 3, "disagree": 0}, "on_each_pair's_order": {"agree": 2, "disagree": 0, "too_close_to_tell": 1}, "mean_difference": 9.03, "mean_absolute_difference_as_percent_of_the_mean_size": 18.6, "mean_absolute_difference_in_changes_between_members_as_percent_of_their_mean_size": 50.3}, "ωB97M(2) against ωB97M-V": {"on_each_member's_sign": {"agree": 3, "disagree": 0}, "on_each_pair's_order": {"agree": 2, "disagree": 0, "too_close_to_tell": 1}, "mean_difference": 19.0, "mean_absolute_difference_as_percent_of_the_mean_size": 24.1, "mean_absolute_difference_in_changes_between_members_as_percent_of_their_mean_size": 23.2}, "CCSD(T) against ωB97M-V": {"on_each_member's_sign": {"agree": 3, "disagree": 0}, "on_each_pair's_order": {"agree": 2, "disagree": 0, "too_close_to_tell": 1}, "mean_difference": 16.8, "mean_absolute_difference_as_percent_of_the_mean_size": 21.3, "mean_absolute_difference_in_changes_between_members_as_percent_of_their_mean_size": 20.6}}}, {"quantity": "the length of the bond that breaks, in Å", "methods_and_checks": ["Relaxed in PBE0-D3(BJ), in the DFT code. On 33 measured gas-phase bond lengths, PBE0-D3(BJ) is off by a mean of 0.009 Å (0.5%), and passes the marks that were set beforehand."], "members": [{"member": "MoMe6 (Z = Me)", "PBE0-D3(BJ)": 2.17}, {"member": "MoMeF5 (Z = F)", "PBE0-D3(BJ)": 2.117}, {"member": "MoMeCl5 (Z = Cl)", "PBE0-D3(BJ)": 2.15}]}]}